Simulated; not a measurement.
{"property": "adsorption energy", "adsorbate": "CF2", "adsorbate_name": "difluorocarbene", "adsorbate_formula": "CF2", "surface": "bare β-Mo₂N(001)", "series": ["Adsorption of CF2 on the bare (100) faces of cubic nitrides and carbides, changing the compound"], "definition": "The energy of the slab with one adsorbate, less those of the relaxed clean slab and the free adsorbate, so that a negative one means binding. It has no zero-point, thermal or spin–orbit term.", "method": "Plane-wave PAW DFT, with a dipole correction and Gaussian smearing of 0.2 eV, extrapolated to none. r²SCAN+rVV10 relaxed the slabs at a cutoff of 570 eV with a shifted 2×2 mesh, and their energies are single points with a Γ-centred 3×3 mesh. rev-vdW-DF2 and vdW-DF2 each relaxed the lowest structure and its references again, with no search of its own (so a looser form may be lower in it) and with the slab scaled to its own lattice, at 510 eV (570 for vdW-DF2). The free adsorbate is in a box, at Γ with 0.01 eV of smearing. The DFT code's cutoffs are the middle of a smooth edge, and its single points have its search for lower electronic states. The slab's runs have no spin, though r²SCAN+rVV10 would lower the clean one's free energy at this smearing by 0.04 eV by making it magnetic, which is probably an artefact.", "slab": "The slab was cut from the bulk crystal, with 4 atomic layers. The lowest 2 are held at the bulk's places. The best arrangements from annealing with the learned potential PET-MAD-S were at most 0.01 eV lower in DFT. Its cell has 64 Mo and 32 N, and one adsorbate on one side, which is 0.69 per nm².", "search": "The learned potential PET-MAD with D3 and another learned potential proposed poses from 208 starts and 24 further moves. DFT took a few steps in 13 trials, and went on to relax 6. The search was for the whole molecule, and didn't look for its reactions, whose products may lie much lower. Starts were put in contact, so a barrier may lie between the gas and a structure here.", "known_errors": "Against 5 measured energies of small molecules on RuO₂, IrO₂ and TiN, r²SCAN+rVV10 failed our check. It missed them by 0.47 eV on average (41% of their mean), mostly binding too strongly. The other methods' errors in the energies were 31% in rev-vdW-DF2, 17% in vdW-DF2 and 36% in RPBE. None of those adsorbates had F. Against the RPA on its own structures, on Cu, Ru, Mo and TiN, r²SCAN+rVV10 bound molecules more strongly by 0.42 eV on average (44%, in 38 cases), and atoms and radicals by 0.45 eV (12%, in 17). rev-vdW-DF2 did so by 21% and 13%. In 70 random cases, two searches that were at least as thorough as this one differed by over 0.05 eV in five (by up to 1.2 eV, or about 50%), and in a sixth only one of them found a minimum with the molecule whole. So a lower structure is missed in a few per cent or more. In 25 cases, 1.3 to 2 times the area moved the energy by 0.02 eV on average (1%), and 0.19 at most. On ten metallic faces two more held layers moved CO's and O's energies by 0.06 eV on average (2%), and by 0.13 at most.", "notes": ["The energies here count from a higher, metastable form."], "adsorption_energy_eV": {"r²SCAN+rVV10": -2.81, "rev-vdW-DF2": -2.52, "vdW-DF2": null}, "why_null": {"vdW-DF2": "The slab doesn't keep its form in that functional, where atoms of the clean one moved by up to 3.1 Å."}, "agreement": "The 2 functionals agree on the sign. They span 0.29 eV, or 10% of r²SCAN+rVV10's value.", "lower_product_from_another_start": {"about": "So in r²SCAN+rVV10 the whole adsorbate is at best metastable. The barrier to this wasn't calculated and may be high, and other products may lie lower.", "binding": "It is split into CF (bonded to the surface's Mo) and F (bonded to the surface's Mo). Within the adsorbate 1 C–F bond opened.", "energy_from_the_same_zero_eV": {"r²SCAN+rVV10": -5.09, "rev-vdW-DF2": -4.84, "vdW-DF2": null}, "why_null": {"vdW-DF2": "The slab doesn't keep its form in that functional, where atoms of the clean one moved by up to 3.1 Å."}}, "in_r²SCAN+rVV10": {"geometry": {"about": "A bond here is a distance within 0.4 Å of the sum of two covalent radii, or 0.3 Å with H.", "binding": "Its C is bonded to 2 Mo of the surface; 1 of its F is bonded to 1 Mo of the surface. Within the slab 4 Mo–N bonds opened and 3 Mo–N bonds formed.", "bonds_to_the_surface": {"adsorbate C (which had bonds to 2 F) to surface Mo (which had 2 N among its neighbours)": {"ang": [2.11], "bond_index_ICOBI": [0.74]}, "adsorbate C (which had bonds to 2 F) to surface Mo (which had 3 N among its neighbours)": {"ang": [2.23], "bond_index_ICOBI": [0.63]}, "adsorbate F (which had bonds to 1 C) to surface Mo (which had 3 N among its neighbours)": {"ang": [2.32], "bond_index_ICOBI": [0.17]}}, "height_of_its_lowest_C_over_the_outermost_Mo_and_N_ang": 1.37, "its_most_changed_bonds_free_and_adsorbed_ang": {"C–F": [[1.305, 1.513], [1.305, 1.358]]}, "angles_free_and_adsorbed_deg": {"at its bonded C": [[104.5], [100.8]]}, "largest_move_in_the_slab_but_for_H_ang": {"N": 2.99}, "shortest_distance_to_its_periodic_images_ang": 10.04}, "parts_of_the_energy_eV": {"straining_the_slab": 0.44, "straining_the_adsorbate": 0.62, "joining_the_two_in_those_shapes": -3.87}, "rVV10's_term_within_the_whole_eV": -0.22, "bader_charges_e": {"net_on_the_adsorbate's_atoms": -0.89, "at_its_closest_bonds_before_and_after": {"surface Mo (which had 2 N among its neighbours)": [0.62, 0.86], "adsorbate C (which had bonds to 2 F)": [1.37, 0.44], "adsorbate F (which had bonds to 1 C)": [-0.69, -0.66], "surface Mo (which had 3 N among its neighbours)": [0.94, 1.04]}}, "dipole_of_the_free_adsorbate_debye": 0.68, "work_function_clean_and_covered_eV": [3.79, 4.05], "d_band_centre_of_the_clean_site_from_the_fermi_level_eV": {"Mo": -0.34}, "vibrations": {"about": "Harmonic and unscaled. The slab is fixed but for atoms bonded to the adsorbate (unless 6.5 or more times as heavy as their partner), so some modes are partly the slab's. The zero-point change is with all of it fixed. The adsorbed list has only modes with over 12% of their kinetic energy on the adsorbate. Modes against the surface are rough, and those under 100 cm⁻¹ aren't listed.", "free_per_cm": [1214, 1086, 669], "adsorbed_per_cm": [1032, 665, 452, 438, 297, 242, 144, 138, 118, 115], "change_of_zero_point_energy_on_adsorption_eV": 0.03}, "other_relaxed_structures": [{"binding": "Its C is bonded to 2 Mo of the surface; 1 of its F is bonded to 1 Mo of the surface.", "closest_bonds": ["adsorbate C (which had bonds to 2 F) to surface Mo (which had 2 N among its neighbours), 2.11 Å", "adsorbate C (which had bonds to 2 F) to surface Mo (which had 3 N among its neighbours), 2.26 Å"], "energy_from_the_same_zero_eV": -2.79}, {"binding": "Its C is bonded to 1 Mo of the surface.", "closest_bonds": ["adsorbate C (which had bonds to 2 F) to surface Mo (which had 3 N among its neighbours), 2.01 Å"], "energy_from_the_same_zero_eV": -2.66}, {"binding": "Its C is bonded to 1 Mo and 1 N of the surface. Within the slab 5 Mo–N bonds opened and 3 Mo–N bonds formed.", "closest_bonds": ["adsorbate C (which had bonds to 2 F) to surface Mo (which had 2 N among its neighbours), 2.17 Å", "adsorbate C (which had bonds to 2 F) to surface N (which had bonds to 6 Mo), 1.38 Å"], "energy_from_the_same_zero_eV": -2.62}], "structure": {"about": "In Å, from the slab's nearest atom, with z along the outward normal.", "cell_ang": [[12.014, 0.0, 0.0], [0.0, 12.014, 0.0], [0.0, 0.0, 23.0]], "adsorbate": ["C -0.66 -1.19 1.61", "F -2.08 -0.91 2.04", "F -0.06 -1.40 2.81"], "nearest_atoms_of_the_slab": ["Mo 0.00 0.00 0.00", "Mo -0.06 -2.80 0.19", "Mo -2.89 0.05 0.10", "N 1.63 -1.36 0.22", "N -4.46 -1.41 0.34", "Mo -2.94 -2.92 -0.04", "N -1.46 1.62 0.35", "Mo -1.41 -1.45 -1.72", "N -1.53 -4.42 0.29", "N 1.42 -4.26 0.43", "Mo 0.06 -2.91 -3.97", "Mo 1.54 -1.46 -1.86", "Mo -1.40 -4.38 -1.82"]}}, "as_the_other_functionals_relaxed_it": {"rev-vdW-DF2": {"lattice_longer_by_percent": 0.3, "bond_from_its_C_to_Mo_ang": 2.12}}, "orbital_levels_from_the_vacuum_eV": {"about": "An empty level within 1.2 eV of the vacuum is left out.", "r²SCAN+rVV10": {"free_adsorbate": {"highest_filled": -7.59, "lowest_empty": -3.33}}}, "runs_below": "They are those on the slab with its adsorbate, and any that ran out of memory. The references' had like inputs, and are left out with their warnings. The first steps were stopped after six on purpose, which the DFT code can call a failure.", "run_times": ["relaxations with a learned potential, and not DFT (99 atoms): 8 s on one shared H100.", "search for poses with the learned potential PET-MAD-S 1.6.0 and D3 (99 atoms): 786 s on 16 vCPUs (AMD EPYC).", "r²SCAN+rVV10 first steps from several poses in the DFT code, 4 runs (99 atoms): 463 to 1,884 s each on 8 vCPUs (AMD EPYC, Intel Xeon).", "r²SCAN+rVV10 relaxation, 4 runs (99 atoms): 228 to 334 s each on 8 vCPUs (AMD EPYC).", "r²SCAN+rVV10 forces at displaced structures, for vibrations, in the DFT code, 2 runs (99 atoms): 2,629 to 2,942 s each on 8 vCPUs (Intel Xeon).", "r²SCAN+rVV10 single point, 6 runs (99 atoms): 204 to 1,304 s each on 16 vCPUs (AMD EPYC, Intel Xeon).", "rev-vdW-DF2 relaxation, 2 runs (99 atoms): 170 to 186 s each on 8 vCPUs (AMD EPYC).", "rev-vdW-DF2 single point, 2 runs (99 atoms): 92 to 148 s each on 16 vCPUs (Intel Xeon).", "vdW-DF2 relaxation, 2 runs (99 atoms): 277 to 595 s each on 8 vCPUs (AMD EPYC).", "vdW-DF2 single point, 2 runs (99 atoms): 76 to 130 s each on 16 vCPUs (AMD EPYC, Intel Xeon)."]}